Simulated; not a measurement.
{"formula": "NaBr", "space_group": "Fm-3m", "property": "the gap, split-off energies, and Rashba and valley splittings of an insulator", "method": {"name": "a study of the band edges with spin–orbit coupling, starting from the crystal as relaxed in r²SCAN+rVV10", "program": "dft", "settings": {"functional": "r2SCAN"}, "run_in": "r²SCAN with spin–orbit coupling", "as_run": ["The DFT code calculated the crystal again in r²SCAN with spin–orbit coupling, self-consistently and with no atom moved."], "in_general": "The DFT code finds the band edges self-consistently with spin–orbit coupling, on the ground state's structure. A Rashba or other linear coefficient is half the slope at which the spins' branches part, from where time reversal joins them. In r²SCAN, split-off energies lie typically 5% under the measurements in Carrier and Wei (arXiv:cond-mat/0403409). One giant Rashba splitting matches Sakano's photoemission (arXiv:1205.3005). The gaps are too narrow. The DFT code gives the levels and spins. Our own scripts take their differences and slopes, and take the crystal field out of a split-off energy by Hopfield's model."}, "notes": ["The DFT code calculated the crystal again in r²SCAN with spin–orbit coupling, self-consistently and with no atom moved.", "The crystal has an inversion, which with time reversal keeps every level twofold, so no band's spins are split."], "structure": {"cell": {"a": 5.897}, "sites": [["Na", "4a", 0, 0, 0], ["Br", "4b", 0.5, 0.5, 0.5]], "relaxed_in": "r²SCAN+rVV10", "starting_structure": "a measured one from the Crystallography Open Database"}, "values": {"band_gap_with_spin–orbit_coupling_in_r²SCAN_in_eV": 4.9, "split-off_energy_of_the_valence_edge_in_r²SCAN_in_eV": 0.517, "spin_splitting_at_the_valence_edge_in_r²SCAN_in_meV": 0, "linear_coefficient_of_the_valence_edge's_spin_splitting_in_r²SCAN_in_eV_Å": 0, "share_of_Rashba's_pattern_in_the_valence_edge's_spins_in_r²SCAN_in_%": 0, "share_of_the_valence_edge's_spins_on_one_axis_in_r²SCAN_in_%": null, "overall_share_of_the_valence_edge's_spins_on_one_axis_in_r²SCAN_in_%": null, "split-off_energy_of_the_conduction_edge_in_r²SCAN_in_eV": null, "spin_splitting_at_the_conduction_edge_in_r²SCAN_in_meV": 0, "linear_coefficient_of_the_conduction_edge's_spin_splitting_in_r²SCAN_in_eV_Å": 0, "share_of_Rashba's_pattern_in_the_conduction_edge's_spins_in_r²SCAN_in_%": 0, "share_of_the_conduction_edge's_spins_on_one_axis_in_r²SCAN_in_%": null, "overall_share_of_the_conduction_edge's_spins_on_one_axis_in_r²SCAN_in_%": null, "valley_splitting_of_the_valence_edge_in_r²SCAN_in_meV": 0}, "notes_on_the_results": {"notes": ["Band gap with the coupling: 4.90 eV, direct, at Γ, against 5.07 eV without it.", "Without the coupling, the valence edge at Γ is a threefold level. With it, the edge there is fourfold, counting spins, and a twofold level lies 517 meV lower, which is the split-off energy.", "Without the coupling, the conduction edge isn't a threefold level that lies clear of the other bands, so it gets no split-off energy."]}, "run_times": {"this_calculation": ["r²SCAN single point, 2 runs (2 atoms): 1 s (6×6×6 k-mesh) and 1 s (9×9×9 k-mesh) on 4 vCPUs (Intel Xeon).", "r²SCAN single point with band energies, 2 runs (2 atoms, 6×6×6 k-mesh): 1 s (bands at 45 k-points) and 1 s (bands at 2 k-points) on 4 vCPUs (Intel Xeon).", "r²SCAN+SOC single point with band energies (2 atoms, 6×6×6 k-mesh, with a search for the band edges over many further k-points): 4 s on 4 vCPUs (Intel Xeon).", "Together these used 32 vCPU-seconds."]}}